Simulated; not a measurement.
{"formula": "Ba6Sr5Mg", "space_group": "Immm", "property": "orbital make-up of the electronic states", "method": {"name": "r²SCAN, with Löwdin's projections of the states", "program": "our DFT code", "known_error": "In our tests on 61 crystals, our DFT code and VASP agreed within 0.05 eV on a centre and 1 point on a share nine times in ten, but another choice of orbitals often changes a share by 10 to 60% of itself, and typically moves a centre by 0.1 eV, or by 0.3 for an early metal's d and 0.7 for a metal's p."}, "notes": ["Our DFT code projects the states on free atoms' orbitals, made orthogonal by Löwdin's method, and our own script averages over energy, so counts and shares are approximate."], "caution": "Some of these results are doubtful; see the notes after them.", "structure": {"cell": {"a": 6.911, "b": 9.58, "c": 21.082}, "sites": [["Ba", "4g", 0, 0.2749, 0], ["Ba", "8l", 0, 0.2361, 0.3473], ["Sr", "2b", 0, 0.5, 0.5], ["Sr", "4i", 0, 0, 0.1679], ["Sr", "4j", 0.5, 0, 0.3155], ["Mg", "2c", 0.5, 0.5, 0]], "relaxed_in": "r²SCAN", "starting_structure": "a calculated one from the Alexandria database"}, "values": {"filled_shells": null, "shares_at_the_fermi_level_percent": null}, "ground_state": {"method": "r²SCAN", "program": "our DFT code", "energy_above_hull_meV_per_atom": 29, "magnetic_order": "ferromagnetic", "kind_of_order_is_decided_in_this_method": false}, "notes_on_the_results": {"notes": ["A run for this analysis departs from the ground state's: a moment differs by 0.92 μB. So one of the two isn't converged, or they are in different states. For that reason its figures, which follow, don't count as the crystal's values. Filled states per atom, of the shells that this analysis covers, with their centre, and in brackets their mean energies around the 10% and the 90% mark: Ba 5p, 6.0 electrons at −14.63 eV (−14.72 to −14.55). Energies are from the Fermi level, and states are counted down to −17 eV. A shell may have gaps between its marks, and a little weight in a distant band can pull either one far out.", "A run for this analysis departs from the ground state's: a moment differs by 0.92 μB. So one of the two isn't converged, or they are in different states. For that reason its figures, which follow, don't count as the crystal's values. States at the Fermi level, per eV and per atom of each element: Ba 5d 0.704 and Sr 4d 0.446. So the states there are 52% Ba 5d, 28% Sr 4d and 20% in other orbitals. The d shells of Ba and Sr are wide enough to take in part of their neighbours' states, so their shares can be too high. All the states, of both spins, per eV and atom: 0.672 at the Fermi level. Below it they average 0.954 over 0.3 eV and 0.932 over 1.5 eV, and above it 0.890 and 1.655. Within 1.5 eV of the Fermi level, and averaged over about 0.1 eV, that density is highest (2.10) at the upper end of that range. It is lowest (0.56) at the lower end of that range.", "The remaining notes are on the crystal's structure and ground state.", "The crystal's relaxation moved far from the starting structure.", "DFT often gives a metal weak moments that the real one lacks, so this one's may not be real."]}, "run_times": {"this_property": ["Our DFT code, r²SCAN single point with density of states, 6 runs (12 atoms, 10×10×10 k-mesh for the density of states, spin-polarised): from 8.3 min to 13 min (both of those: 6×6×6 k-mesh) on 16 vCPUs (AMD EPYC), summing to 68 min.", "Our DFT code, r²SCAN single point with density of states, 2 runs (12 atoms, 8×8×8 k-mesh, 10×10×10 k-mesh for the density of states, spin-polarised): 9.2 to 10 min each on 32 vCPUs (AMD EPYC).", "Together these used 29 vCPU-hours.", "Of these, the runs added for the analysis of the shells (methods run: r²SCAN) used 14 vCPU-hours.", "Of these, the runs added for the analysis of the Fermi level (methods run: r²SCAN) used 15 vCPU-hours.", "A calculation may also rest on runs that weren't added for it."]}}